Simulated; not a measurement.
{"formula": "Sc4Pt2AgAu", "space_group": "R-3m", "property": "Bader charges", "method": {"name": "r²SCAN, with Bader's analysis of the density", "program": "our DFT code", "known_error": "In our tests on over 100 crystals, our DFT code's and VASP's mean charges of an element differed by 0.01 e in the median, and by about 0.3 e at most, in perchlorates, where our DFT code's match a calculation with all the electrons."}, "notes": ["A Bader charge is not an oxidation state: in a salt it's usually smaller, and in an alloy it also counts how the atoms share the space.", "Our own script averages the atoms' charges, and gives any maximum of the density on a bond between two like atoms of a non-metal or metalloid to those atoms.", "Electrons between the atoms, as in an electride, count as an atom's unless the density has a maximum there.", "The values leave out spin–orbit coupling."], "structure": {"cell": {"a": 4.71, "c": 23.181}, "sites": [["Sc", "6c", 0, 0, 0.1258], ["Sc", "6c", 0, 0, 0.376], ["Pt", "6c", 0, 0, 0.2537], ["Ag", "3a", 0, 0, 0], ["Au", "3b", 0, 0, 0.5]], "relaxed_in": "r²SCAN", "starting_structure": "a calculated one from the Alexandria database"}, "values": {"mean_charges_e": {"Sc": 1.65, "Pt": -2.02, "Ag": -0.98, "Au": -1.58}, "mean_basin_volumes_Å3": {"Sc": 10.7, "Pt": 28.4, "Ag": 22.4, "Au": 26.4}}, "ground_state": {"method": "r²SCAN", "program": "our DFT code", "energy_above_hull_meV_per_atom": 12, "magnetic_order": "none"}, "run_times": {"this_property": ["Our DFT code, r²SCAN single point with Bader charges (8 atoms, 784 k-points): 21 s on 4 vCPUs (AMD EPYC)."]}}